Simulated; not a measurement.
{"material": "amorphous La₀.₆Ta₀.₄O₁.₉ on GaN", "family": "amorphous insulators on GaN and silicon carbide", "design": {"channel": "GaN", "host": "La", "guest": "Ta", "share": 0.4, "nitrogen": 0}, "what": "one periodic stack of amorphous La₀.₆Ta₀.₄O₁.₉ and GaN(0001), with two interfaces", "formula": "Ga120La20Ta14H18N120O74", "method": "Quenched from the melt with the learned potential PET-MAD, and partly relaxed in r²SCAN with the channel's inner planes held. The barriers use this stack's line-up, HSE06 edges for the channel, and dielectric-dependent PBE0 edges for the vibrating glass. The channel is two mirrored halves, whose backs are capped with hydrogen and face each other across a gap.", "check_against_measurements": {"summary": "Barriers for holes were compared with 18 photoemission values from three groups, mostly of simple oxides on GaN. A change of insulator within one group's values was 0.63 eV off, against 1.03 eV for predicting no change, but among the metal oxides alone it was hardly better than predicting no change. Barriers for electrons failed the same check (1.6 eV off, no better than no change), and oxynitrides, the interface's own dipole and the other properties are unchecked.", "properties": {"barrier for holes": {"bar": "missed, with an error in a change of 0.63 eV, where 0.5 was allowed and predicting no change gives 1.03", "least_change_taken_as_resolved": "0.65 eV"}}, "failed": {"barrier for electrons": "an error in a change of 1.63 eV, against a bar of 0.50 and 1.60 for predicting no change"}}, "known_limit": "Against 12 measured cases on GaN and SiC, ten of this method's conduction edges were within about 0.8 eV, as often high as low. MgO's was about 3 eV too low, and that of an oxide of Al and Ti 1.5 eV too high. So a change in the barrier for electrons between insulators was no better than predicting none.", "caveats": ["By our own rule, a cell is partly crystallised if its cations' strongest Bragg peak is over half a perfect crystal's. Glassy ones have 0.15 to 0.4 of it, and some lie between.", "The hybrid's gaps of these glasses can miss those of real films by about 2 eV either way. Silica's is 9.9 eV against a measured 8.9 (Afanas'ev and Stesmans, 2000), and MgO's barriers on GaN are 2.3 eV for holes and 0.1 for electrons, against a measured 1.2 and 2.8 (Supardan and colleagues, 2019)."], "against_photoemission": "This very pair wasn't compared. In the check's La₂O₃ on GaN, the barrier for holes is 0.97 eV below one group's measured value. This design may miss by another amount.", "quench_ps": 13.8, "partly_crystallised": false, "strongest_bragg_peak_of_the_cations": 0.241, "barriers_ev": {"electrons": 2.254, "holes": 0.466}, "r2scan_gap_at_one_k_point_ev": 2.011, "largest_force_left_ev_angstrom": 0.261, "structure_from_learned_potential": {"lattice_angstrom": [[9.567, 5.524, 0.0], [-9.567, 5.524, 0.0], [0.0, 0.0, 46.064]], "sites_fractional": [["Ga", 0.9934, 0.4972, 0.611], ["Ga", 0.1629, 0.8313, 0.6096], ["Ga", 0.9968, 0.9974, 0.6101], ["Ga", 0.1659, 0.3352, 0.6006], ["Ga", 0.3345, 0.6735, 0.6106], ["Ga", 0.3334, 0.168, 0.6086], ["Ga", 0.5019, 0.5004, 0.607], ["Ga", 0.6635, 0.8341, 0.6073], ["Ga", 0.503, 0.0035, 0.6086], ["Ga", 0.6643, 0.3357, 0.6101], ["Ga", 0.8319, 0.6693, 0.6074], ["Ga", 0.8408, 0.1672, 0.6127], ["N", 0.1633, 0.664, 0.5964], ["N", 0.3316, 0.9992, 0.5963], ["N", 0.1639, 0.1656, 0.5953], ["N", 0.3342, 0.5044, 0.596], ["N", 0.4979, 0.835, 0.5942], ["N", 0.4985, 0.3327, 0.5941], ["N", 0.6651, 0.6683, 0.5938], ["N", 0.8331, 0.0004, 0.5959], ["N", 0.6737, 0.1714, 0.5969], ["N", 0.8306, 0.5011, 0.5956], ["N", 0.0003, 0.8352, 0.5946], ["N", 0.9985, 0.3343, 0.5949], ["Ga", 0.1659, 0.666, 0.5535], ["Ga", 0.3331, 0.9992, 0.5531], ["Ga", 0.1662, 0.1643, 0.5519], ["Ga", 0.3355, 0.503, 0.5519], ["Ga", 0.4996, 0.8336, 0.5523], ["Ga", 0.5006, 0.333, 0.5522], ["Ga", 0.6672, 0.6674, 0.5519], ["Ga", 0.8336, 0.0007, 0.5532], ["Ga", 0.6683, 0.1677, 0.5537], ["Ga", 0.8328, 0.4999, 0.553], ["Ga", 0.0003, 0.8336, 0.5525], ["Ga", 0.9969, 0.3332, 0.5521], ["N", 0.0, 0.5, 0.5388], ["N", 0.1667, 0.8333, 0.5388], ["N", 0.0, 0.0, 0.5388], ["N", 0.1667, 0.3333, 0.5388], ["N", 0.3333, 0.6667, 0.5388], ["N", 0.3333, 0.1667, 0.5388], ["N", 0.5, 0.5, 0.5388], ["N", 0.6667, 0.8333, 0.5388], ["N", 0.5, 0.0, 0.5388], ["N", 0.6667, 0.3333, 0.5388], ["N", 0.8333, 0.6667, 0.5388], ["N", 0.8333, 0.1667, 0.5388], ["Ga", 0.0, 0.5, 0.4963], ["Ga", 0.1667, 0.8333, 0.4963], ["Ga", 0.0, 0.0, 0.4963], ["Ga", 0.1667, 0.3333, 0.4963], ["Ga", 0.3333, 0.6667, 0.4963], ["Ga", 0.3333, 0.1667, 0.4963], ["Ga", 0.5, 0.5, 0.4963], ["Ga", 0.6667, 0.8333, 0.4963], ["Ga", 0.5, 0.0, 0.4963], ["Ga", 0.6667, 0.3333, 0.4963], ["Ga", 0.8333, 0.6667, 0.4963], ["Ga", 0.8333, 0.1667, 0.4963], ["N", 0.1667, 0.6667, 0.4824], ["N", 0.3333, 1.0, 0.4824], ["N", 0.1667, 0.1667, 0.4824], ["N", 0.3333, 0.5, 0.4824], ["N", 0.5, 0.8333, 0.4824], ["N", 0.5, 0.3333, 0.4824], ["N", 0.6667, 0.6667, 0.4824], ["N", 0.8333, 1.0, 0.4824], ["N", 0.6667, 0.1667, 0.4824], ["N", 0.8333, 0.5, 0.4824], ["N", 0.0, 0.8333, 0.4824], ["N", 1.0, 0.3333, 0.4824], ["Ga", 0.1667, 0.6667, 0.44], ["Ga", 0.3333, 1.0, 0.44], ["Ga", 0.1667, 0.1667, 0.44], ["Ga", 0.3333, 0.5, 0.44], ["Ga", 0.5, 0.8333, 0.44], ["Ga", 0.5, 0.3333, 0.44], ["Ga", 0.6667, 0.6667, 0.44], ["Ga", 0.8333, 1.0, 0.44], ["Ga", 0.6667, 0.1667, 0.44], ["Ga", 0.8333, 0.5, 0.44], ["Ga", 0.0, 0.8333, 0.44], ["Ga", 1.0, 0.3333, 0.44], ["N", 0.0, 0.5, 0.4261], ["N", 0.1667, 0.8333, 0.4261], ["N", 0.0, 0.0, 0.4261], ["N", 0.1667, 0.3333, 0.4261], ["N", 0.3333, 0.6667, 0.4261], ["N", 0.3333, 0.1667, 0.4261], ["N", 0.5, 0.5, 0.4261], ["N", 0.6667, 0.8333, 0.4261], ["N", 0.5, 0.0, 0.4261], ["N", 0.6667, 0.3333, 0.4261], ["N", 0.8333, 0.6667, 0.4261], ["N", 0.8333, 0.1667, 0.4261], ["Ga", 0.0, 0.5, 0.3836], ["Ga", 0.1667, 0.8333, 0.3836], ["Ga", 0.0, 0.0, 0.3836], ["Ga", 0.1667, 0.3333, 0.3836], ["Ga", 0.3333, 0.6667, 0.3836], ["Ga", 0.3333, 0.1667, 0.3836], ["Ga", 0.5, 0.5, 0.3836], ["Ga", 0.6667, 0.8333, 0.3836], ["Ga", 0.5, 0.0, 0.3836], ["Ga", 0.6667, 0.3333, 0.3836], ["Ga", 0.8333, 0.6667, 0.3836], ["Ga", 0.8333, 0.1667, 0.3836], ["N", 0.1667, 0.6667, 0.3697], ["N", 0.3333, 1.0, 0.3697], ["N", 0.1667, 0.1667, 0.3697], ["N", 0.3333, 0.5, 0.3697], ["N", 0.5, 0.8333, 0.3697], ["N", 0.5, 0.3333, 0.3697], ["N", 0.6667, 0.6667, 0.3697], ["N", 0.8333, 1.0, 0.3697], ["N", 0.6667, 0.1667, 0.3697], ["N", 0.8333, 0.5, 0.3697], ["N", 0.0, 0.8333, 0.3697], ["N", 1.0, 0.3333, 0.3697], ["H", 0.3333, 1.0, 0.3475], ["H", 0.1667, 0.1667, 0.3475], ["H", 0.3333, 0.5, 0.3475], ["H", 0.5, 0.8333, 0.3475], ["H", 0.6667, 0.6667, 0.3475], ["H", 0.6667, 0.1667, 0.3475], ["H", 0.8333, 0.5, 0.3475], ["H", 0.0, 0.8333, 0.3475], ["H", 1.0, 0.3333, 0.3475], ["Ga", 0.0015, 0.5032, 0.9987], ["Ga", 0.177, 0.835, 0.0001], ["Ga", 0.9895, 0.9856, 0.9992], ["Ga", 0.1691, 0.3352, 0.9977], ["Ga", 0.3299, 0.6598, 0.9992], ["Ga", 0.3318, 0.1664, 0.9961], ["Ga", 0.5007, 0.5017, 0.9974], ["Ga", 0.6639, 0.8285, 0.0114], ["Ga", 0.5013, 0.9999, 0.9996], ["Ga", 0.6667, 0.3275, 0.9979], ["Ga", 0.8346, 0.6632, 0.0093], ["Ga", 0.8388, 0.1688, 0.0001], ["N", 0.1677, 0.6655, 0.0142], ["N", 0.3375, 0.0047, 0.0135], ["N", 0.1595, 0.1593, 0.0115], ["N", 0.335, 0.4982, 0.0138], ["N", 0.4963, 0.8289, 0.0144], ["N", 0.5003, 0.3337, 0.0115], ["N", 0.6678, 0.6632, 0.016], ["N", 0.8319, 0.9975, 0.0153], ["N", 0.6689, 0.1629, 0.0138], ["N", 0.8306, 0.4944, 0.0144], ["N", 0.005, 0.8292, 0.0144], ["N", 0.0031, 0.3371, 0.0132], ["Ga", 0.1664, 0.6661, 0.0562], ["Ga", 0.3342, 0.002, 0.0559], ["Ga", 0.1671, 0.1669, 0.0548], ["Ga", 0.3331, 0.4994, 0.0558], ["Ga", 0.4958, 0.8329, 0.0575], ["Ga", 0.4997, 0.3328, 0.0547], ["Ga", 0.6647, 0.6631, 0.059], ["Ga", 0.8363, 0.0032, 0.0578], ["Ga", 0.6669, 0.1662, 0.056], ["Ga", 0.833, 0.4959, 0.0572], ["Ga", 0.0033, 0.8354, 0.0574], ["Ga", 0.0017, 0.3346, 0.0557], ["N", 0.0, 0.5, 0.0703], ["N", 0.1667, 0.8333, 0.0703], ["N", 0.0, 0.0, 0.0703], ["N", 0.1667, 0.3333, 0.0703], ["N", 0.3333, 0.6667, 0.0703], ["N", 0.3333, 0.1667, 0.0703], ["N", 0.5, 0.5, 0.0703], ["N", 0.6667, 0.8333, 0.0703], ["N", 0.5, 0.0, 0.0703], ["N", 0.6667, 0.3333, 0.0703], ["N", 0.8333, 0.6667, 0.0703], ["N", 0.8333, 0.1667, 0.0703], ["Ga", 0.0, 0.5, 0.1128], ["Ga", 0.1667, 0.8333, 0.1128], ["Ga", 0.0, 0.0, 0.1128], ["Ga", 0.1667, 0.3333, 0.1128], ["Ga", 0.3333, 0.6667, 0.1128], ["Ga", 0.3333, 0.1667, 0.1128], ["Ga", 0.5, 0.5, 0.1128], ["Ga", 0.6667, 0.8333, 0.1128], ["Ga", 0.5, 0.0, 0.1128], ["Ga", 0.6667, 0.3333, 0.1128], ["Ga", 0.8333, 0.6667, 0.1128], ["Ga", 0.8333, 0.1667, 0.1128], ["N", 0.1667, 0.6667, 0.1267], ["N", 0.3333, 1.0, 0.1267], ["N", 0.1667, 0.1667, 0.1267], ["N", 0.3333, 0.5, 0.1267], ["N", 0.5, 0.8333, 0.1267], ["N", 0.5, 0.3333, 0.1267], ["N", 0.6667, 0.6667, 0.1267], ["N", 0.8333, 1.0, 0.1267], ["N", 0.6667, 0.1667, 0.1267], ["N", 0.8333, 0.5, 0.1267], ["N", 0.0, 0.8333, 0.1267], ["N", 1.0, 0.3333, 0.1267], ["Ga", 0.1667, 0.6667, 0.1691], ["Ga", 0.3333, 1.0, 0.1691], ["Ga", 0.1667, 0.1667, 0.1691], ["Ga", 0.3333, 0.5, 0.1691], ["Ga", 0.5, 0.8333, 0.1691], ["Ga", 0.5, 0.3333, 0.1691], ["Ga", 0.6667, 0.6667, 0.1691], ["Ga", 0.8333, 1.0, 0.1691], ["Ga", 0.6667, 0.1667, 0.1691], ["Ga", 0.8333, 0.5, 0.1691], ["Ga", 0.0, 0.8333, 0.1691], ["Ga", 1.0, 0.3333, 0.1691], ["N", 0.0, 0.5, 0.183], ["N", 0.1667, 0.8333, 0.183], ["N", 0.0, 0.0, 0.183], ["N", 0.1667, 0.3333, 0.183], ["N", 0.3333, 0.6667, 0.183], ["N", 0.3333, 0.1667, 0.183], ["N", 0.5, 0.5, 0.183], ["N", 0.6667, 0.8333, 0.183], ["N", 0.5, 0.0, 0.183], ["N", 0.6667, 0.3333, 0.183], ["N", 0.8333, 0.6667, 0.183], ["N", 0.8333, 0.1667, 0.183], ["Ga", 0.0, 0.5, 0.2255], ["Ga", 0.1667, 0.8333, 0.2255], ["Ga", 0.0, 0.0, 0.2255], ["Ga", 0.1667, 0.3333, 0.2255], ["Ga", 0.3333, 0.6667, 0.2255], ["Ga", 0.3333, 0.1667, 0.2255], ["Ga", 0.5, 0.5, 0.2255], ["Ga", 0.6667, 0.8333, 0.2255], ["Ga", 0.5, 0.0, 0.2255], ["Ga", 0.6667, 0.3333, 0.2255], ["Ga", 0.8333, 0.6667, 0.2255], ["Ga", 0.8333, 0.1667, 0.2255], ["N", 0.1667, 0.6667, 0.2394], ["N", 0.3333, 1.0, 0.2394], ["N", 0.1667, 0.1667, 0.2394], ["N", 0.3333, 0.5, 0.2394], ["N", 0.5, 0.8333, 0.2394], ["N", 0.5, 0.3333, 0.2394], ["N", 0.6667, 0.6667, 0.2394], ["N", 0.8333, 1.0, 0.2394], ["N", 0.6667, 0.1667, 0.2394], ["N", 0.8333, 0.5, 0.2394], ["N", 0.0, 0.8333, 0.2394], ["N", 1.0, 0.3333, 0.2394], ["H", 0.3333, 1.0, 0.2616], ["H", 0.1667, 0.1667, 0.2616], ["H", 0.3333, 0.5, 0.2616], ["H", 0.5, 0.8333, 0.2616], ["H", 0.6667, 0.6667, 0.2616], ["H", 0.6667, 0.1667, 0.2616], ["H", 0.8333, 0.5, 0.2616], ["H", 0.0, 0.8333, 0.2616], ["H", 1.0, 0.3333, 0.2616], ["O", 0.6343, 0.8108, 0.6474], ["O", 0.427, 0.817, 0.8439], ["O", 0.3792, 0.3122, 0.8201], ["Ta", 0.4757, 0.3246, 0.6736], ["O", 0.4858, 0.7962, 0.9152], ["O", 0.6382, 0.333, 0.6499], ["O", 0.5223, 0.5066, 0.647], ["O", 0.6849, 0.3062, 0.9596], ["O", 0.97, 0.6756, 0.6961], ["O", 0.3797, 0.9719, 0.9062], ["Ta", 0.1023, 0.347, 0.8634], ["La", 0.7144, 0.8826, 0.7367], ["O", 0.0281, 0.3624, 0.7062], ["O", 0.2961, 0.7623, 0.788], ["Ta", 0.689, 0.5251, 0.884], ["O", 0.3153, 0.0131, 0.8244], ["La", 0.4568, 0.1753, 0.7498], ["La", 0.7715, 0.2609, 0.6813], ["O", 0.1132, 0.9769, 0.7013], ["O", 0.6156, 0.5115, 0.6964], ["O", 0.0093, 0.9904, 0.65], ["O", 0.3384, 0.196, 0.6478], ["La", 0.1367, 0.612, 0.6814], ["O", 0.7641, 0.44, 0.9069], ["Ta", 0.089, 0.9938, 0.7435], ["Ta", 0.6564, 0.6709, 0.6714], ["O", 0.8268, 0.378, 0.728], ["O", 0.3948, 0.5852, 0.8062], ["O", 0.3237, 0.1672, 0.9561], ["La", 0.9874, 0.7063, 0.9339], ["O", 0.9353, 0.924, 0.9614], ["O", 0.51, 0.4238, 0.9005], ["La", 0.2025, 0.8685, 0.8694], ["O", 0.1752, 0.7131, 0.9102], ["O", 0.039, 0.0133, 0.7886], ["Ta", 0.2853, 0.6345, 0.8299], ["O", 0.8659, 0.1499, 0.9612], ["O", 0.2345, 0.9281, 0.7522], ["La", 0.4162, 0.5075, 0.733], ["O", 0.7134, 0.1178, 0.8331], ["La", 0.7052, 0.9319, 0.9423], ["O", 0.4484, 0.7291, 0.7471], ["Ta", 0.8774, 0.9074, 0.8133], ["O", 0.1956, 0.8399, 0.9602], ["Ta", 0.4519, 0.1971, 0.8308], ["O", 0.579, 0.2171, 0.8012], ["La", 0.5184, 0.2096, 0.9237], ["O", 0.2438, 0.1788, 0.7524], ["O", 0.3272, 0.3391, 0.6935], ["Ta", 0.0061, 0.4198, 0.7477], ["O", 0.2793, 0.5377, 0.8653], ["O", 0.1246, 0.8084, 0.6496], ["La", 0.3762, 0.5245, 0.9253], ["O", 0.9813, 0.5242, 0.9599], ["O", 0.9681, 0.4673, 0.6499], ["Ta", 0.3299, 0.801, 0.7456], ["O", 0.9678, 0.0607, 0.7301], ["O", 0.3221, 0.669, 0.9596], ["O", 0.5204, 0.999, 0.6483], ["O", 0.9467, 0.5265, 0.7762], ["La", 0.7949, 0.5771, 0.7356], ["La", 0.8848, 0.3273, 0.9282], ["La", 0.8522, 0.3445, 0.8184], ["O", 0.813, 0.7974, 0.6956], ["O", 0.5304, 0.567, 0.9607], ["O", 0.7018, 0.7062, 0.8946], ["O", 0.536, 0.406, 0.7611], ["O", 0.5034, 0.9861, 0.7541], ["O", 0.0542, 0.1907, 0.8407], ["O", 0.6582, 0.9962, 0.6969], ["La", 0.5507, 0.9597, 0.8016], ["O", 0.6906, 0.1181, 0.9141], ["La", 0.161, 0.274, 0.7931], ["O", 0.8884, 0.1773, 0.6516], ["La", 0.6335, 0.9878, 0.8742], ["O", 0.7446, 0.9252, 0.79], ["O", 0.5193, 0.2262, 0.7006], ["La", 0.0713, 0.1846, 0.6855], ["O", 0.7729, 0.889, 0.8489], ["O", 0.9388, 0.3459, 0.8714], ["O", 0.9576, 0.8048, 0.7519], ["O", 0.6517, 0.667, 0.7522], ["La", 0.1058, 0.1284, 0.9352], ["La", 0.5805, 0.5447, 0.8018], ["O", 0.1136, 0.4394, 0.8224], ["O", 0.9302, 0.2755, 0.7762], ["Ta", 0.5069, 0.8631, 0.6746], ["Ta", 0.9958, 0.8303, 0.6739], ["O", 0.8295, 0.7276, 0.8053], ["O", 0.1486, 0.3079, 0.9003], ["O", 0.532, 0.705, 0.695], ["O", 0.4954, 0.9693, 0.9602], ["O", 0.3586, 0.8294, 0.7014], ["O", 0.1854, 0.4242, 0.7551], ["O", 0.8555, 0.989, 0.9031], ["O", 0.9048, 0.6882, 0.8823], ["O", 0.0101, 0.9063, 0.8451], ["Ta", 0.343, 0.8259, 0.9341], ["Ta", 0.8895, 0.8604, 0.8799], ["O", 0.8232, 0.7001, 0.6471], ["O", 0.1883, 0.3486, 0.9583], ["O", 0.1383, 0.686, 0.8358], ["O", 0.0634, 0.9323, 0.9028], ["O", 0.5088, 0.1884, 0.8679], ["La", 0.0814, 0.7636, 0.7931], ["O", 0.344, 0.6991, 0.6503], ["O", 0.1488, 0.6328, 0.7358], ["O", 0.6684, 0.4731, 0.8446]]}, "structure_after_r2scan": {"lattice_angstrom": [[9.567, 5.524, 0.0], [-9.567, 5.524, 0.0], [0.0, 0.0, 46.064]], "sites_fractional": [["Ga", 0.9928, 0.4972, 0.6109], ["Ga", 0.1617, 0.8311, 0.6099], ["Ga", 0.9958, 0.9973, 0.6102], ["Ga", 0.1649, 0.3347, 0.6015], ["Ga", 0.3332, 0.6734, 0.6109], ["Ga", 0.3332, 0.1675, 0.6087], ["Ga", 0.5013, 0.5002, 0.6073], ["Ga", 0.6622, 0.8338, 0.6077], ["Ga", 0.5015, 0.0029, 0.6088], ["Ga", 0.6637, 0.3357, 0.6104], ["Ga", 0.8307, 0.6694, 0.6075], ["Ga", 0.8396, 0.1668, 0.6128], ["N", 0.1626, 0.6644, 0.5962], ["N", 0.3306, 0.9987, 0.5961], ["N", 0.1638, 0.1656, 0.5953], ["N", 0.3334, 0.5042, 0.5959], ["N", 0.4969, 0.8348, 0.5942], ["N", 0.4982, 0.3328, 0.594], ["N", 0.6641, 0.6684, 0.5937], ["N", 0.832, 1.0, 0.5958], ["N", 0.6724, 0.1711, 0.5968], ["N", 0.8296, 0.5014, 0.5955], ["N", 0.9993, 0.8351, 0.5945], ["N", 0.9979, 0.3339, 0.5947], ["Ga", 0.1658, 0.6662, 0.5538], ["Ga", 0.3329, 0.999, 0.5533], ["Ga", 0.1661, 0.1644, 0.5523], ["Ga", 0.3352, 0.5029, 0.5524], ["Ga", 0.4995, 0.8336, 0.5526], ["Ga", 0.5007, 0.3331, 0.5525], ["Ga", 0.6671, 0.6675, 0.5522], ["Ga", 0.8333, 0.0006, 0.5534], ["Ga", 0.6682, 0.1677, 0.554], ["Ga", 0.8326, 0.5, 0.5533], ["Ga", 0.0002, 0.8336, 0.5528], ["Ga", 0.9971, 0.3333, 0.5524], ["N", 0.0, 0.5, 0.5388], ["N", 0.1667, 0.8333, 0.5388], ["N", 0.0, 0.0, 0.5388], ["N", 0.1667, 0.3333, 0.5388], ["N", 0.3333, 0.6667, 0.5388], ["N", 0.3333, 0.1667, 0.5388], ["N", 0.5, 0.5, 0.5388], ["N", 0.6667, 0.8333, 0.5388], ["N", 0.5, 0.0, 0.5388], ["N", 0.6667, 0.3333, 0.5388], ["N", 0.8333, 0.6667, 0.5388], ["N", 0.8333, 0.1667, 0.5388], ["Ga", 0.0, 0.5, 0.4963], ["Ga", 0.1667, 0.8333, 0.4963], ["Ga", 0.0, 0.0, 0.4963], ["Ga", 0.1667, 0.3333, 0.4963], ["Ga", 0.3333, 0.6667, 0.4963], ["Ga", 0.3333, 0.1667, 0.4963], ["Ga", 0.5, 0.5, 0.4963], ["Ga", 0.6667, 0.8333, 0.4963], ["Ga", 0.5, 0.0, 0.4963], ["Ga", 0.6667, 0.3333, 0.4963], ["Ga", 0.8333, 0.6667, 0.4963], ["Ga", 0.8333, 0.1667, 0.4963], ["N", 0.1667, 0.6667, 0.4824], ["N", 0.3333, 1.0, 0.4824], ["N", 0.1667, 0.1667, 0.4824], ["N", 0.3333, 0.5, 0.4824], ["N", 0.5, 0.8333, 0.4824], ["N", 0.5, 0.3333, 0.4824], ["N", 0.6667, 0.6667, 0.4824], ["N", 0.8333, 1.0, 0.4824], ["N", 0.6667, 0.1667, 0.4824], ["N", 0.8333, 0.5, 0.4824], ["N", 0.0, 0.8333, 0.4824], ["N", 1.0, 0.3333, 0.4824], ["Ga", 0.1667, 0.6667, 0.44], ["Ga", 0.3333, 1.0, 0.44], ["Ga", 0.1667, 0.1667, 0.44], ["Ga", 0.3333, 0.5, 0.44], ["Ga", 0.5, 0.8333, 0.44], ["Ga", 0.5, 0.3333, 0.44], ["Ga", 0.6667, 0.6667, 0.44], ["Ga", 0.8333, 1.0, 0.44], ["Ga", 0.6667, 0.1667, 0.44], ["Ga", 0.8333, 0.5, 0.44], ["Ga", 0.0, 0.8333, 0.44], ["Ga", 1.0, 0.3333, 0.44], ["N", 0.0, 0.5, 0.4261], ["N", 0.1667, 0.8333, 0.4261], ["N", 0.0, 0.0, 0.4261], ["N", 0.1667, 0.3333, 0.4261], ["N", 0.3333, 0.6667, 0.4261], ["N", 0.3333, 0.1667, 0.4261], ["N", 0.5, 0.5, 0.4261], ["N", 0.6667, 0.8333, 0.4261], ["N", 0.5, 0.0, 0.4261], ["N", 0.6667, 0.3333, 0.4261], ["N", 0.8333, 0.6667, 0.4261], ["N", 0.8333, 0.1667, 0.4261], ["Ga", 0.0, 0.5, 0.3836], ["Ga", 0.1667, 0.8333, 0.3836], ["Ga", 0.0, 0.0, 0.3836], ["Ga", 0.1667, 0.3333, 0.3836], ["Ga", 0.3333, 0.6667, 0.3836], ["Ga", 0.3333, 0.1667, 0.3836], ["Ga", 0.5, 0.5, 0.3836], ["Ga", 0.6667, 0.8333, 0.3836], ["Ga", 0.5, 0.0, 0.3836], ["Ga", 0.6667, 0.3333, 0.3836], ["Ga", 0.8333, 0.6667, 0.3836], ["Ga", 0.8333, 0.1667, 0.3836], ["N", 0.1667, 0.6667, 0.3697], ["N", 0.3333, 1.0, 0.3697], ["N", 0.1667, 0.1667, 0.3697], ["N", 0.3333, 0.5, 0.3697], ["N", 0.5, 0.8333, 0.3697], ["N", 0.5, 0.3333, 0.3697], ["N", 0.6667, 0.6667, 0.3697], ["N", 0.8333, 1.0, 0.3697], ["N", 0.6667, 0.1667, 0.3697], ["N", 0.8333, 0.5, 0.3697], ["N", 0.0, 0.8333, 0.3697], ["N", 1.0, 0.3333, 0.3697], ["H", 0.3333, 1.0, 0.3475], ["H", 0.1667, 0.1667, 0.3475], ["H", 0.3333, 0.5, 0.3475], ["H", 0.5, 0.8333, 0.3475], ["H", 0.6667, 0.6667, 0.3475], ["H", 0.6667, 0.1667, 0.3475], ["H", 0.8333, 0.5, 0.3475], ["H", 0.0, 0.8333, 0.3475], ["H", 1.0, 0.3333, 0.3475], ["Ga", 0.0027, 0.5055, 0.9978], ["Ga", 0.1806, 0.8373, 0.0007], ["Ga", 0.9943, 0.9885, 0.9995], ["Ga", 0.1715, 0.3367, 0.9974], ["Ga", 0.3308, 0.6609, 0.9993], ["Ga", 0.3326, 0.1678, 0.9956], ["Ga", 0.5025, 0.5041, 0.9971], ["Ga", 0.6645, 0.8281, 0.0108], ["Ga", 0.5031, 0.0019, 0.0], ["Ga", 0.6682, 0.3293, 0.9972], ["Ga", 0.8366, 0.6647, 0.0086], ["Ga", 0.8434, 0.1738, 0.9995], ["N", 0.1687, 0.6666, 0.0144], ["N", 0.3404, 0.0078, 0.014], ["N", 0.1619, 0.1615, 0.012], ["N", 0.3369, 0.4998, 0.014], ["N", 0.4975, 0.8297, 0.0147], ["N", 0.5014, 0.335, 0.0113], ["N", 0.6699, 0.6641, 0.0162], ["N", 0.8332, 0.9986, 0.0146], ["N", 0.6722, 0.1653, 0.0137], ["N", 0.8318, 0.4956, 0.0143], ["N", 0.0072, 0.8303, 0.0147], ["N", 0.0066, 0.3406, 0.0131], ["Ga", 0.1663, 0.6659, 0.0561], ["Ga", 0.3346, 0.0027, 0.0559], ["Ga", 0.1676, 0.1673, 0.0547], ["Ga", 0.3333, 0.4995, 0.0556], ["Ga", 0.4959, 0.8329, 0.0573], ["Ga", 0.4997, 0.333, 0.0543], ["Ga", 0.665, 0.6632, 0.0587], ["Ga", 0.8362, 0.0033, 0.0573], ["Ga", 0.6675, 0.1666, 0.0557], ["Ga", 0.833, 0.496, 0.0568], ["Ga", 0.0033, 0.8351, 0.0573], ["Ga", 0.0023, 0.3354, 0.0554], ["N", 0.0, 0.5, 0.0703], ["N", 0.1667, 0.8333, 0.0703], ["N", 0.0, 0.0, 0.0703], ["N", 0.1667, 0.3333, 0.0703], ["N", 0.3333, 0.6667, 0.0703], ["N", 0.3333, 0.1667, 0.0703], ["N", 0.5, 0.5, 0.0703], ["N", 0.6667, 0.8333, 0.0703], ["N", 0.5, 0.0, 0.0703], ["N", 0.6667, 0.3333, 0.0703], ["N", 0.8333, 0.6667, 0.0703], ["N", 0.8333, 0.1667, 0.0703], ["Ga", 0.0, 0.5, 0.1128], ["Ga", 0.1667, 0.8333, 0.1128], ["Ga", 0.0, 0.0, 0.1128], ["Ga", 0.1667, 0.3333, 0.1128], ["Ga", 0.3333, 0.6667, 0.1128], ["Ga", 0.3333, 0.1667, 0.1128], ["Ga", 0.5, 0.5, 0.1128], ["Ga", 0.6667, 0.8333, 0.1128], ["Ga", 0.5, 0.0, 0.1128], ["Ga", 0.6667, 0.3333, 0.1128], ["Ga", 0.8333, 0.6667, 0.1128], ["Ga", 0.8333, 0.1667, 0.1128], ["N", 0.1667, 0.6667, 0.1267], ["N", 0.3333, 1.0, 0.1267], ["N", 0.1667, 0.1667, 0.1267], ["N", 0.3333, 0.5, 0.1267], ["N", 0.5, 0.8333, 0.1267], ["N", 0.5, 0.3333, 0.1267], ["N", 0.6667, 0.6667, 0.1267], ["N", 0.8333, 1.0, 0.1267], ["N", 0.6667, 0.1667, 0.1267], ["N", 0.8333, 0.5, 0.1267], ["N", 0.0, 0.8333, 0.1267], ["N", 1.0, 0.3333, 0.1267], ["Ga", 0.1667, 0.6667, 0.1691], ["Ga", 0.3333, 1.0, 0.1691], ["Ga", 0.1667, 0.1667, 0.1691], ["Ga", 0.3333, 0.5, 0.1691], ["Ga", 0.5, 0.8333, 0.1691], ["Ga", 0.5, 0.3333, 0.1691], ["Ga", 0.6667, 0.6667, 0.1691], ["Ga", 0.8333, 1.0, 0.1691], ["Ga", 0.6667, 0.1667, 0.1691], ["Ga", 0.8333, 0.5, 0.1691], ["Ga", 0.0, 0.8333, 0.1691], ["Ga", 1.0, 0.3333, 0.1691], ["N", 0.0, 0.5, 0.183], ["N", 0.1667, 0.8333, 0.183], ["N", 0.0, 0.0, 0.183], ["N", 0.1667, 0.3333, 0.183], ["N", 0.3333, 0.6667, 0.183], ["N", 0.3333, 0.1667, 0.183], ["N", 0.5, 0.5, 0.183], ["N", 0.6667, 0.8333, 0.183], ["N", 0.5, 0.0, 0.183], ["N", 0.6667, 0.3333, 0.183], ["N", 0.8333, 0.6667, 0.183], ["N", 0.8333, 0.1667, 0.183], ["Ga", 0.0, 0.5, 0.2255], ["Ga", 0.1667, 0.8333, 0.2255], ["Ga", 0.0, 0.0, 0.2255], ["Ga", 0.1667, 0.3333, 0.2255], ["Ga", 0.3333, 0.6667, 0.2255], ["Ga", 0.3333, 0.1667, 0.2255], ["Ga", 0.5, 0.5, 0.2255], ["Ga", 0.6667, 0.8333, 0.2255], ["Ga", 0.5, 0.0, 0.2255], ["Ga", 0.6667, 0.3333, 0.2255], ["Ga", 0.8333, 0.6667, 0.2255], ["Ga", 0.8333, 0.1667, 0.2255], ["N", 0.1667, 0.6667, 0.2394], ["N", 0.3333, 1.0, 0.2394], ["N", 0.1667, 0.1667, 0.2394], ["N", 0.3333, 0.5, 0.2394], ["N", 0.5, 0.8333, 0.2394], ["N", 0.5, 0.3333, 0.2394], ["N", 0.6667, 0.6667, 0.2394], ["N", 0.8333, 1.0, 0.2394], ["N", 0.6667, 0.1667, 0.2394], ["N", 0.8333, 0.5, 0.2394], ["N", 0.0, 0.8333, 0.2394], ["N", 1.0, 0.3333, 0.2394], ["H", 0.3333, 1.0, 0.2616], ["H", 0.1667, 0.1667, 0.2616], ["H", 0.3333, 0.5, 0.2616], ["H", 0.5, 0.8333, 0.2616], ["H", 0.6667, 0.6667, 0.2616], ["H", 0.6667, 0.1667, 0.2616], ["H", 0.8333, 0.5, 0.2616], ["H", 0.0, 0.8333, 0.2616], ["H", 1.0, 0.3333, 0.2616], ["O", 0.6303, 0.8106, 0.6472], ["O", 0.4118, 0.839, 0.8492], ["O", 0.369, 0.319, 0.816], ["Ta", 0.4749, 0.3235, 0.6736], ["O", 0.4889, 0.7916, 0.9173], ["O", 0.6393, 0.3336, 0.65], ["O", 0.5211, 0.506, 0.6469], ["O", 0.684, 0.3092, 0.959], ["O", 0.9637, 0.6742, 0.6956], ["O", 0.399, 0.9776, 0.9074], ["Ta", 0.1048, 0.3541, 0.862], ["La", 0.7064, 0.884, 0.7368], ["O", 0.0289, 0.365, 0.7061], ["O", 0.2885, 0.7631, 0.7884], ["Ta", 0.67, 0.5112, 0.8814], ["O", 0.3239, 0.0312, 0.8184], ["La", 0.4532, 0.1753, 0.7514], ["La", 0.7697, 0.2614, 0.6817], ["O", 0.1084, 0.975, 0.7009], ["O", 0.6125, 0.5119, 0.6963], ["O", 0.0066, 0.9913, 0.6498], ["O", 0.3418, 0.1922, 0.6476], ["La", 0.1305, 0.6109, 0.682], ["O", 0.733, 0.4008, 0.9005], ["Ta", 0.0856, 0.9882, 0.7431], ["Ta", 0.6538, 0.6721, 0.6716], ["O", 0.8273, 0.3805, 0.728], ["O", 0.4423, 0.6617, 0.8127], ["O", 0.3204, 0.165, 0.9559], ["La", 0.0005, 0.7284, 0.9354], ["O", 0.9482, 0.9265, 0.9619], ["O", 0.5037, 0.4273, 0.9024], ["La", 0.2376, 0.9096, 0.8676], ["O", 0.183, 0.7263, 0.9105], ["O", 0.0385, 0.0043, 0.7888], ["Ta", 0.2859, 0.6473, 0.8335], ["O", 0.8802, 0.1634, 0.9608], ["O", 0.2309, 0.9271, 0.7513], ["La", 0.413, 0.5037, 0.7316], ["O", 0.6886, 0.1123, 0.8362], ["La", 0.7062, 0.9452, 0.9444], ["O", 0.437, 0.7203, 0.7471], ["Ta", 0.8741, 0.9066, 0.8125], ["O", 0.2087, 0.8493, 0.9614], ["Ta", 0.4504, 0.2156, 0.8292], ["O", 0.5873, 0.233, 0.8006], ["La", 0.5149, 0.211, 0.9231], ["O", 0.2376, 0.1757, 0.7515], ["O", 0.3232, 0.3381, 0.6916], ["Ta", 0.0057, 0.4251, 0.7482], ["O", 0.2805, 0.5469, 0.8681], ["O", 0.1208, 0.8073, 0.6493], ["La", 0.3715, 0.5259, 0.9256], ["O", 0.9793, 0.5287, 0.9595], ["O", 0.9667, 0.4672, 0.6495], ["Ta", 0.3249, 0.7998, 0.7463], ["O", 0.9625, 0.0574, 0.731], ["O", 0.3176, 0.6666, 0.9601], ["O", 0.5135, 0.9963, 0.6481], ["O", 0.9439, 0.5266, 0.7772], ["La", 0.7898, 0.5761, 0.7363], ["La", 0.8829, 0.3348, 0.925], ["La", 0.8344, 0.334, 0.8178], ["O", 0.8103, 0.8, 0.6952], ["O", 0.5365, 0.5773, 0.9611], ["O", 0.6794, 0.6937, 0.8779], ["O", 0.5286, 0.4088, 0.7598], ["O", 0.4994, 0.9812, 0.755], ["O", 0.0549, 0.1955, 0.84], ["O", 0.6522, 0.9967, 0.6966], ["La", 0.5368, 0.9499, 0.8032], ["O", 0.7005, 0.1155, 0.9141], ["La", 0.1446, 0.2635, 0.7908], ["O", 0.8857, 0.1779, 0.6513], ["La", 0.6334, 0.9665, 0.8752], ["O", 0.7444, 0.9292, 0.7901], ["O", 0.5178, 0.2285, 0.7014], ["La", 0.0666, 0.1836, 0.6867], ["O", 0.798, 0.9207, 0.8489], ["O", 0.9427, 0.3572, 0.8684], ["O", 0.9541, 0.7997, 0.7522], ["O", 0.6478, 0.6698, 0.7526], ["La", 0.1021, 0.1288, 0.9336], ["La", 0.5728, 0.5577, 0.8007], ["O", 0.1396, 0.4543, 0.8219], ["O", 0.9292, 0.2783, 0.7769], ["Ta", 0.5001, 0.8613, 0.6748], ["Ta", 0.9916, 0.8299, 0.6736], ["O", 0.8157, 0.7211, 0.8061], ["O", 0.1339, 0.31, 0.9006], ["O", 0.528, 0.7061, 0.6949], ["O", 0.5021, 0.9718, 0.9611], ["O", 0.3538, 0.8282, 0.7017], ["O", 0.1837, 0.425, 0.755], ["O", 0.8404, 0.9557, 0.9053], ["O", 0.8741, 0.6698, 0.8912], ["O", 0.0042, 0.8833, 0.8446], ["Ta", 0.3459, 0.8273, 0.9344], ["Ta", 0.8845, 0.847, 0.8786], ["O", 0.8194, 0.7002, 0.6468], ["O", 0.1975, 0.3492, 0.9586], ["O", 0.1407, 0.6981, 0.8381], ["O", 0.0651, 0.9296, 0.9013], ["O", 0.431, 0.1714, 0.8686], ["La", 0.077, 0.7666, 0.7948], ["O", 0.3385, 0.6961, 0.6504], ["O", 0.1418, 0.6305, 0.736], ["O", 0.6365, 0.4366, 0.8431]]}, "definitions": "The barrier for holes is the channel's valence edge less the insulator's, and that for electrons is the insulator's conduction edge less the channel's. By our own rule, the glass's valence edge passes over one filled level for every 20 anions, which in oxides usually puts it 0.2 to 0.7 eV under the highest, and with nitrogen can put it further. Its conduction edge passes over up to as many empty levels that are spread over fewer than ten atoms.", "run_times": ["r²SCAN and HSE06 on the channel's crystal (4 atoms): 11 s on 16 vCPUs (Intel Xeon).", "melt, quench and vibrations of the glass with PET-MAD, 6 runs (93 atoms): 707 to 1,874 s each on 4 vCPUs (AMD EPYC, Intel Xeon).", "r²SCAN relaxation of the glass in the DFT code, 6 runs (93 atoms): 169 to 746 s each on 16 vCPUs (AMD EPYC, Intel Xeon).", "levels of the glass in the DFT code, once with HSE06 and twice with dielectric-dependent PBE0, 6 runs (93 atoms): 213 to 417 s each on 16 vCPUs (AMD EPYC, Intel Xeon).", "melt and quench of the insulator on the channel with PET-MAD, 10 runs (276 atoms): 1,162 to 3,783 s each on 16 vCPUs (AMD EPYC, Intel Xeon).", "r²SCAN relaxation of the stack in the DFT code, 10 runs (366 atoms): 455 to 1,833 s each on 16 vCPUs (AMD EPYC, Intel Xeon)."]}